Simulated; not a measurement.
{"formula": "La12ZnSi5", "space_group": "Immm", "property": "orbital make-up of the electronic states", "method": {"name": "r²SCAN, with Löwdin's projections of the states", "program": "our DFT code", "known_error": "In our tests on 61 crystals, our DFT code and VASP agreed within 0.05 eV on a centre and 1 point on a share nine times in ten, but another choice of orbitals often changes a share by 10 to 60% of itself, and typically moves a centre by 0.1 eV, or by 0.3 for an early metal's d and 0.7 for a metal's p."}, "notes": ["Our DFT code projects the states on free atoms' orbitals, made orthogonal by Löwdin's method, and our own script averages over energy, so counts and shares are approximate.", "A shell's centre is the mean energy of the middle 80% of its filled states, over all its element's atoms, and its marks are the means around their 10% and 90% points. Its count includes its share of the bonds, so a formally empty shell has one too.", "In our tests against measurement (in arXiv:1505.05245 and arXiv:2007.11150), r²SCAN put the d states of Zn and Cd 1.6 to 3.2 eV too high.", "Energies are from the Fermi level, and states are counted down to −12 eV, or −17 for La 5d, Zn 3d and Si 3p. A shell may have gaps between its marks, so its centre is a mean and needn't be a level. Weight in a distant band can pull a mark far out, and the centre too.", "Densities of states are of both spins, and are converged to about 5%, except beside narrow peaks and in dips. Those at the Fermi level are averaged over about 0.1 eV, so beside a steep edge they take in its tail.", "The rest of the states lies in shells that aren't named, such as most elements' outer s, or in no orbital, as between the atoms. Most metals' empty p shells aren't projected on, so their neighbours' counts and shares take in part of that weight.", "The d shell of La is wide enough to take in part of the neighbours' states, so its weight in the filled states and at the Fermi level can be too high.", "The f shell of La is empty in the free atom, so its count is mixed in from other states, and its weight in the filled states and at the Fermi level depends much on the projection."], "structure": {"cell": {"a": 9.976, "b": 10.344, "c": 10.513}, "sites": [["La", "8l", 0, 0.1992, 0.2548], ["La", "8m", 0.2879, 0, 0.1758], ["La", "8n", 0.2383, 0.3256, 0], ["Zn", "2a", 0, 0, 0], ["Si", "2c", 0.5, 0.5, 0], ["Si", "4h", 0, 0.3793, 0.5], ["Si", "4j", 0.5, 0, 0.3872]], "relaxed_in": "r²SCAN", "starting_structure": "a calculated one from the Alexandria database"}, "values": {"filled_shells": {"La 5d": {"electrons_per_atom": 2.2, "centre_eV": -1.37, "lower_mark_eV": -4.4, "upper_mark_eV": -0.2}, "La 4f": {"electrons_per_atom": 0.1, "centre_eV": -1.1, "lower_mark_eV": -3.4, "upper_mark_eV": -0.1}, "Zn 3d": {"electrons_per_atom": 9.9, "centre_eV": -6.68, "lower_mark_eV": -6.7, "upper_mark_eV": -6.6}, "Si 3p": {"electrons_per_atom": 2.8, "centre_eV": -2.13, "lower_mark_eV": -3.9, "upper_mark_eV": -0.9}}, "states_at_the_fermi_level_per_eV_per_atom": 0.92, "mean_states_per_eV_per_atom_in_ranges_from_the_fermi_level": {"−1.5 to 0 eV": 0.85, "−0.3 to 0 eV": 0.83, "0 to 0.3 eV": 0.95, "0 to 1.5 eV": 1.28}, "shares_at_the_fermi_level_percent": {"La 5d": 76, "La 4f": 7, "Si 3p": 7, "the rest": 10}, "states_at_the_fermi_level_per_eV_per_atom_of_its_element": {"La 5d": 1.05, "La 4f": 0.097, "Zn 3d": 0.022, "Si 3p": 0.22}}, "ground_state": {"method": "r²SCAN", "program": "our DFT code", "energy_above_hull_meV_per_atom": 50, "magnetic_order": "none"}, "notes_on_the_results": {"notes": ["Within 1.5 eV of the Fermi level the density of states, per eV and atom and averaged over about 0.1 eV, is highest (2.02) at the upper end of that range. Within 1.5 eV of the Fermi level it is lowest (0.64) at −0.80 eV."]}, "run_times": {"this_property": ["Our DFT code, r²SCAN single point with density of states (18 atoms, 5×5×5 k-mesh, 9×9×9 k-mesh for the density of states): 86 s on 16 vCPUs (AMD EPYC)."]}}